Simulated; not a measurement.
{"property": "nucleation of a metal on a surface: a small cluster, flat against heaped", "metal": "Mo", "atoms": 5, "substrate": "bare monoclinic WO₃(001)", "series": ["Mo clusters on bare monoclinic WO₃(001), by the number of atoms", "Clusters of 5 atoms on bare monoclinic WO₃(001), by the metal", "Clusters of 5 Mo atoms, by the substrate"], "slab": "The slab was cut from the bulk crystal, with 4 layers of octahedra, of which the lowest 2 are held. Half of the outer W keep their upright O. Its back is bare and relaxed. Its cell has 128 atoms. The crystal's relaxed lattice is up to 2.5% from the measured one (Acta Cryst. B 25, 1420), and the slab's W planes lie 3 to 4% further apart than in that relaxed crystal. A metal can give electrons to this oxide's low empty band. Its energies would then depend more on the cell, the k-mesh and any self-trapping, which weren't tested here.", "method": "Plane-wave PAW DFT, with a dipole correction, a 2×2 k-mesh and 0.03 eV of Gaussian smearing, from which the energies are extrapolated to none. r²SCAN+rVV10 (cutoff 570 eV) chose the structures. PBEsol (510 eV) and rev-vdW-DF2 (510 eV) relaxed those again wherever they give a value, with no wider search. All are on r²SCAN+rVV10's lattice. In the DFT code each final energy had a search for lower electronic states with collinear spins, which doesn't try every magnetic order. There is no spin–orbit, zero-point or thermal term, and no vibrations were calculated. The free atom is in each method's lowest state, which needn't be the real atom's.", "search": "The learned potentials PET-MAD-S v1.6.0 and PET-OMat-S v1.0.0 (with D3) and a third one relaxed 610 random, grown and altered starts, some of them as deep as the lone adatom, and any that split or came within 4.3 Å of its periodic image was dropped. r²SCAN+rVV10 at 450 eV on a 1×1 k-mesh shifted off Γ began to relax 30 of their low structures, and went on with 9, of which 4 had the full settings. A potential also chose some of the relaxations' steps, but every structure here ends on DFT's own forces (at most 0.06 eV/Å, or 0.08 in the other relaxed methods).", "definitions": "A cluster is heaped if an atom sits on top of others, or stands over 1.2 Å above one and clearly further from the slab, so an upright one counts. Any other is called flat, and can be tilted, puckered or even three-dimensional. Either may be a saddle. One under which a bond of the slab has parted counts apart, as reacted. Reactions, alloying and defects weren't searched for. But for their difference, the energies are of the lower of flat and heaped, and a positive binding is a gain.", "known_errors": "This method missed our own marks against measurements. In r²SCAN+rVV10, dimers' binding on metals had a median error of 47% (0.09 eV; always guessing the measured median gives 34%), too strong in 6 of 14, with the right sign in 10 of 11 changes over 0.1 eV. Lone atoms' binding, nearly all on metals, had a median error of 26% (0.53 eV; always guessing the measured median gives 15%), too strong in 21 of 26, with the right sign in 48 of 62 changes over 0.1 eV. Whether the flat cluster of six is the lower gave the observed wetting in 50 of 59 pairs, and wrongly said 'wets' in 9 and 'does not wet' in 0, while guessing that metals alone are wetted gets 50. No nitride, silica or passivated face was among these. A search of twice the effort from another seed, on 25 random pairs of this sort, ended over 0.1 eV lower for 8 of 129 structures and as much higher for 1 (by at most 1.2 eV, or 11% of that one's binding against free atoms). It found 6 forms that the first hadn't, and missed 3. With a denser mesh (and a metal one layer thicker) or a wider sheet, the binding per atom of 12 clusters of four against free atoms moved by at most 0.09 eV (2%). Heaped less flat moved by at most 0.11 eV (10% of its mean size), but for one case whose new search missed the lowest heap, by 2.0 eV.", "doubts": ["Some of these results are doubtful; see the notes after them."], "note": "Its flat form's atoms differ in height by 1.6 Å, so that form isn't a level layer.", "energies_eV": {"heaped less flat, for the whole cluster (positive if flat is lower)": {"r²SCAN+rVV10": -1.24, "PBEsol": -1.0, "rev-vdW-DF2": -1.08}, "binding per atom, against lone adatoms": {"r²SCAN+rVV10": -0.32, "PBEsol": -0.46, "rev-vdW-DF2": -0.14}, "binding of the last atom, against a lone adatom": {"r²SCAN+rVV10": -0.25, "PBEsol": -0.77, "rev-vdW-DF2": -0.05}, "energy per atom over the bulk metal": {"r²SCAN+rVV10": 1.73, "PBEsol": 1.67, "rev-vdW-DF2": 1.65}, "binding per atom, against free atoms": {"r²SCAN+rVV10": 4.26, "PBEsol": 5.45, "rev-vdW-DF2": 5.11}, "binding against two clusters, of 3 and 2 atoms": {"r²SCAN+rVV10": 0.22, "PBEsol": -0.13, "rev-vdW-DF2": 0.39}}, "agreement_on_the_sign": {"heaped less flat, for the whole cluster (positive if flat is lower)": "all 3 methods agree", "binding per atom, against lone adatoms": "all 3 methods agree"}, "structures_in_r²SCAN+rVV10": {"surface_cell_ang": [[10.42, 0.0], [-0.04, 10.42]], "flat": {"shape": "planar", "raised_atoms": 0, "distances_between_neighbours_ang": [2.22, 2.35, 2.35, 2.48, 2.56, 2.67, 2.78], "each_atom's_nearest_in_the_slab_ang": ["O 2.04, O 2.06", "O 2.01, O 2.05", "O 2.14", "O 1.97", "O 1.96, O 1.98"], "heights_over_the_clean_slab's_highest_atom_but_H_ang": [0.05, -0.01, 0.57, 1.11, -0.5], "largest_move_of_a_slab_atom_but_H_ang": 0.89, "bader_charge_e": 3.3, "atoms'_Hirshfeld_moments_muB": [0.1, 0.0, 0.0, 0.0, 0.2], "moment_of_the_cell_muB": 0.5, "work_function_eV": 4.21, "binding_within_the_cluster_lifted_off_and_frozen_eV": 8.86, "binding_of_that_frozen_cluster_to_the_slab_eV": 11.19, "distance_to_its_periodic_image_ang": 6.1, "atoms_from_its_middle_ang": ["Mo 1.08 -0.12 -0.20", "Mo -1.32 -0.75 -0.25", "Mo -1.10 1.52 0.32", "Mo 1.00 1.97 0.86", "Mo 0.34 -2.63 -0.74"], "nearest_slab_atoms_ang": ["O 0.53 -2.70 -2.69", "O 1.64 3.30 -0.46", "O 2.05 -1.93 -0.01", "O -1.55 -0.65 -2.25", "O 1.16 0.03 -2.23", "O -3.21 -1.51 -0.48", "O -2.60 2.86 -0.41", "O -1.69 -3.25 -1.73", "W 2.17 -1.77 -2.16", "W -0.63 -4.46 -2.71", "W -3.20 -1.75 -2.29", "O 3.71 -0.55 -1.79", "W -0.48 0.94 -2.76", "O 0.99 -5.30 -2.42", "O -2.08 1.87 -2.80"]}, "heaped": {"shape": "three-dimensional", "raised_atoms": 1, "distances_between_neighbours_ang": [2.24, 2.32, 2.34, 2.49, 2.59, 2.72, 2.73, 2.95, 2.98], "each_atom's_nearest_in_the_slab_ang": ["O 2.00, O 2.09, O 2.17", "O 2.04, O 2.07", "O 2.10, O 2.12", "O 1.95", "O 3.32"], "heights_over_the_clean_slab's_highest_atom_but_H_ang": [-0.58, 0.01, 0.18, 0.8, 1.83], "largest_move_of_a_slab_atom_but_H_ang": 0.72, "bader_charge_e": 3.18, "atoms'_Hirshfeld_moments_muB": [0.3, 0.6, 0.4, 0.7, -0.1], "moment_of_the_cell_muB": 0.9, "work_function_eV": 3.78, "binding_within_the_cluster_lifted_off_and_frozen_eV": 10.17, "binding_of_that_frozen_cluster_to_the_slab_eV": 11.12, "distance_to_its_periodic_image_ang": 7.4, "atoms_from_its_middle_ang": ["Mo 0.29 1.33 -1.03", "Mo 1.74 -0.74 -0.44", "Mo -0.93 -1.25 -0.27", "Mo -1.58 1.07 0.35", "Mo 0.47 -0.41 1.38"], "nearest_slab_atoms_ang": ["O -3.04 2.10 -0.43", "O -0.80 1.06 -2.68", "O 2.15 -2.71 -0.80", "O 2.36 1.19 -0.82", "O -1.21 -1.58 -2.33", "O -2.11 -2.99 -0.52", "O 1.11 3.05 -2.06", "O 1.70 0.54 -3.22", "W 0.25 -0.62 -3.14", "W -2.47 2.03 -2.22", "O 3.90 -1.60 -2.29", "O -1.37 3.60 -2.17", "O 1.29 -2.11 -3.14", "W 2.85 2.04 -2.55", "W -2.43 -3.19 -2.28", "W 2.79 -3.20 -2.43"]}}, "lone_adatom": {"binding_against_the_free_atom_eV": {"r²SCAN+rVV10": 4.58, "PBEsol": 5.91, "rev-vdW-DF2": 5.25}, "in_r²SCAN+rVV10": {"each_atom's_nearest_in_the_slab_ang": ["O 1.95, O 1.96, O 1.98, O 2.04, O 2.05"], "heights_over_the_clean_slab's_highest_atom_but_H_ang": [-1.17], "largest_move_of_a_slab_atom_but_H_ang": 0.45, "bader_charge_e": 1.96, "atoms'_Hirshfeld_moments_muB": [1.0], "moment_of_the_cell_muB": 1.0, "work_function_eV": 5.32}}, "free_atom's_unpaired_electrons": {"r²SCAN+rVV10": 6.0, "PBEsol": 6.0, "rev-vdW-DF2": 6.0, "HSE06+D3(BJ)": 6.0}, "bulk_metal_cohesive_energy_eV": {"r²SCAN+rVV10": 5.99, "PBEsol": 7.12, "rev-vdW-DF2": 6.76}, "clean_slab_in_r²SCAN+rVV10": {"band_edges_from_the_vacuum_on_a_2x2_mesh_through_Gamma_eV": [-8.25, -6.91]}, "other_runs": "Those of the lone adatom, the clean slab and the other references are in this pair's record of two atoms, and each smaller cluster's in its own.", "notes_on_the_results": {"doubts": ["The lone adatom lies 1.2 Å below the slab's highest atom but H, and so in the surface or a hollow of it.", "An atom of the flat cluster of 4 lies 0.8 Å below the slab's highest atom but H, and so in the surface or a hollow of it.", "Under the heaped cluster of 4, a slab atom over 4.5 Å away moved by 0.5 Å, so its energy may include a change of the surface itself.", "In r²SCAN+rVV10 the lone adatom has sunk into the surface, while 2 of the 5 atoms of the cluster that the energies use lie over 1.5 Å higher. So its bindings against lone adatoms include the cost of bringing those up, and don't say how atoms bind when they meet on top of the surface.", "The lowest cluster of 3 lies at another depth than this size's, by over 1.5 Å. So a binding that counts from such a one includes a change of place, and can be large and of either sign.", "With 1 and 3 Mo a reacted structure lies lower in r²SCAN+rVV10, so the intact ones that the energies use are only metastable.", "The program questioned the state or energy of the lone adatom in HSE06+D3(BJ) (dispersion_reference_change), the flat cluster of 4 in HSE06+D3(BJ) (dispersion_reference_change), the heaped cluster of 4 in HSE06+D3(BJ) (dispersion_reference_change) and the clean slab in HSE06+D3(BJ) (dispersion_reference_change)."]}, "run_times": ["relaxations with a learned potential, and not DFT, 5 runs (133 atoms): 2 to 37 s each on one shared H100.", "search for a cluster's structures on the learned potential PET-MAD-S v1.6.0 (133 atoms): 1,229 s on 8 vCPUs (AMD EPYC).", "search for a cluster's structures on the learned potential PET-OMat-S v1.0.0 (133 atoms): 1,556 s on 8 vCPUs (AMD EPYC).", "r²SCAN+rVV10 points of a first look at a cluster, in the DFT code, 12 runs (133 atoms): 485 to 2,643 s each on 8 vCPUs (AMD EPYC, AMD EPYC 9755, Intel Xeon).", "r²SCAN+rVV10 points of a first look at a cluster (first steps chosen on PET-OMat-S v1.0.0, corrected to them), in the DFT code, 6 runs (133 atoms): 537 to 1,663 s each on 8 vCPUs (AMD EPYC, AMD EPYC 9755).", "r²SCAN+rVV10 points of a first look at a cluster (first steps chosen on PET-MAD-S v1.6.0, corrected to them), in the DFT code, 12 runs (133 atoms): 565 to 1,102 s each on 8 vCPUs (AMD EPYC, AMD EPYC 9755).", "r²SCAN+rVV10 points that relax a cluster, in the DFT code, 4 runs (133 atoms): 995 to 1,415 s each on 8 vCPUs (AMD EPYC, AMD EPYC 9755, Intel Xeon).", "r²SCAN+rVV10 points that relax a cluster (first steps chosen on PET-MAD-S v1.6.0, corrected to them), in the DFT code, 5 runs (133 atoms): 552 to 3,849 s each on 8 vCPUs (AMD EPYC, AMD EPYC 9755, Intel Xeon).", "r²SCAN+rVV10 points that relax a cluster, with the search for lower states, in the DFT code, 4 runs (133 atoms): 1,827 to 4,998 s each on 16 vCPUs (AMD EPYC, Intel Xeon).", "r²SCAN+rVV10 points that relax a cluster, with the search for lower states (first steps chosen on PET-MAD-S v1.6.0, corrected to them), in the DFT code (133 atoms): 2,081 s on 16 vCPUs (Intel Xeon).", "search for a cluster's structures at the lone adatom's depth, on the learned potential PET-MAD-S v1.6.0 (133 atoms): 415 s on 16 vCPUs (AMD EPYC).", "search for a cluster's structures at the lone adatom's depth, on the learned potential PET-OMat-S v1.0.0 (133 atoms): 337 s on 16 vCPUs (AMD EPYC).", "PBEsol points that relax a cluster, with the search for lower states, in the DFT code, 2 runs (133 atoms): 986 to 1,524 s each on 16 vCPUs (AMD EPYC).", "rev-vdW-DF2 points that relax a cluster, with the search for lower states, in the DFT code, 2 runs (133 atoms): 1,792 to 3,012 s each on 16 vCPUs (Intel Xeon).", "r²SCAN+rVV10 single points of a cluster lifted off its slab, with the search for lower states, in the DFT code, 2 runs (5 atoms): 413 to 679 s each on 8 vCPUs (AMD EPYC 9755, Intel Xeon)."]}